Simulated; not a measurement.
{"formula": "ZrO2", "space_group": "Pca2_1", "property": "point defect", "of": {"defect": "Mo on Zr's site"}, "method": {"name": "r²SCAN supercell at one k-point, searched from several starting structures in PBEsol, corrected for its size, and set against HSE06's band edges, with the energies of the states that are stable or nearly so from a larger supercell of 192 atoms", "program": "VASP 6.6.1, with our DFT code for the band edges and the permittivity, and pydefect 0.10.1 for the correction", "known_error": "Twenty-nine levels of Ti to Cu, nearly all in tetrahedral semiconductors, were 0.2 eV from measured ones on average, but both in gaps of over 3.5 eV were 0.8 too high; formation energies were 0.5 eV off for Schottky and Frenkel pairs, nearly all in halides, and a like calculation of neutral oxygen vacancies was 0.8 eV off; those tests had no larger supercell and no 4d or 5d guest."}, "notes": ["Charges from +2 to −4 were calculated, in a supercell of 96 atoms whose images lie 10.6 Å apart. There, at one mean-value k-point, away from Γ, VASP relaxed 62 defect structures with PBEsol, and then, with r²SCAN, the best at each charge that the defect held. A relaxation stops, often at its first step in the second functional, once it is predicted to gain under 4 meV more in the first or 8 meV in the second, and that gain is counted. One that runs out of steps may have up to 50 meV left. The size correction (after Kumagai and Oba) uses a static permittivity of 22 to 28 by axis.", "The remaining notes are on the crystal's structure and ground state.", "The gap in r²SCAN is typically 20 to 30% too narrow, by our tests."], "caution": "Some of these results are doubtful; see the notes after them.", "values": {"host_band_gap_eV": 5.5, "stable_charges": [2, 1, 0, -1, -2, -3, -4], "transition_levels": [{"charges": "+2/+1", "above_valence_band_eV": 2.49, "below_conduction_band_eV": 3.01}, {"charges": "+1/0", "above_valence_band_eV": 2.73, "below_conduction_band_eV": 2.76}, {"charges": "0/-1", "above_valence_band_eV": 3.94, "below_conduction_band_eV": 1.55}, {"charges": "-1/-2", "above_valence_band_eV": 4.94, "below_conduction_band_eV": 0.55}, {"charges": "-2/-3", "above_valence_band_eV": 5.03, "below_conduction_band_eV": 0.47}, {"charges": "-3/-4", "above_valence_band_eV": 5.21, "below_conduction_band_eV": 0.29}], "formation_energy_with_fermi_level_at_valence_band_top_eV": {"+2": -4.33, "+1": -1.84, "0": 0.89, "-1": 4.83, "-2": 9.78, "-3": 14.8, "-4": 20.01}, "formation_energy_with_fermi_level_in_mid_gap_eV": 0.89, "growth_for_these_energies": {"favours_the_defect": "most", "chemical_potentials_from_elements_at_0_K_eV": {"Mo": -2.08, "Zr": -6.93}, "in_equilibrium_with": ["solid MoO₂ from the Materials Project"]}, "unpaired_electrons": {"+2": 0, "+1": 1, "0": 2, "-1": 3, "-2": 2, "-3": 1, "-4": 0}, "capture_of_a_carrier": {"charge_before": 1, "captures": "electron", "zero_phonon_line_eV": 2.76, "relaxation_energy_eV": 0.87, "mean_phonon_energy_meV": 76, "huang_rhys_factor": 11.5, "classical_barrier_to_nonradiative_capture_eV": 1.02, "emission_peak_if_radiative_eV": 1.89, "emission_width_at_300_K_eV": 0.64}}, "structure": {"cell": {"a": 5.287, "b": 5.073, "c": 5.098}, "sites": [["Zr", "4a", 0.0306, 0.2336, 0], ["O", "4a", 0.1342, 0.4323, 0.3582], ["O", "4a", 0.2294, 0.9637, 0.7512]], "relaxed_in": "r²SCAN", "starting_structure": "a calculated one from the Materials Project"}, "ground_state": {"method": "r²SCAN", "program": "our DFT code", "energy_above_hull_meV_per_atom": 17, "magnetic_order": "none"}, "notes_on_the_results": {"notes": ["Aligned by the mean electrostatic potential, HSE06's valence-band top lies 0.73 eV below r²SCAN's, and its conduction-band bottom 0.38 eV above r²SCAN's, whose gap is 4.39 eV with the supercell's settings. Unless it is said below, a deep level stays put while those edges move, so its depth changes by that edge's shift.", "With r²SCAN, VASP also relaxed the states that are stable or nearly so in a larger supercell, of 192 atoms whose images lie 14.4 Å apart, and corrected them likewise. That changed their energies by +0.02 eV at +2, −0.01 eV at +1, 0.00 eV at 0, −0.01 eV at −1, +0.01 eV at −2, +0.07 eV at −3 and +0.09 eV at −4. The results include those changes, while the structures, the relaxation that follows a capture and any other state's energy are the first cell's. Counting from the valence-band top, the first cell alone gave (+2/+1) at 2.52 eV; (+1/0) at 2.73 eV; (0/−1) at 3.95 eV; (−1/−2) at 4.93 eV; (−2/−3) at 4.96 eV; (−3/−4) at 5.19 eV.", "At a charge of +2, it has 7 O at 1.79 to 2.23 Å, where Zr had 7 O at 2.04 to 2.27 Å. At a charge of +1, with one unpaired electron and 88% of the atoms' spin on one Mo, it has 7 O at 1.91 to 2.23 Å, where Zr had 7 O at 2.04 to 2.27 Å. At a charge of 0, with two unpaired electrons and 91% of the atoms' spin on one Mo, it has 7 O at 2.02 to 2.27 Å, where Zr had 7 O at 2.04 to 2.27 Å. At a charge of −1, with three unpaired electrons and 90% of the atoms' spin on one Mo, it has 6 O at 2.07 to 2.27 Å, where Zr had 7 O at 2.04 to 2.27 Å (of which 1 O is now 2.73 Å away), and lies 0.3 Å off the site. At a charge of −2, with two unpaired electrons and 86% of the atoms' spin on one Mo, it has 6 O at 2.08 to 2.25 Å, where Zr had 7 O at 2.04 to 2.27 Å (of which 1 O is now 2.96 Å away), and lies 0.5 Å off the site.", "At a charge of +1 the defect can capture an electron from the conduction-band bottom, which frees 2.76 eV. The atoms then move, by 1.5 amu^½ Å in mass-weighted distance, and give 0.87 eV to phonons, so the emission peaks at 1.89 eV. Of that relaxation, 0.29 eV is the correction for the cell's size, mostly for the ions' polarisation beyond it. The motion and its forces are only those within the cell. By the forces that set off that motion, the phonons' mean energy is 76 meV, and so the Huang–Rhys factor is 12. That makes the band 0.60 eV wide at half its height in the cold, and 0.64 eV at 300 K. The two states' parabolas cross 1.0 eV up, which is the classical barrier to capture without light. Any error in HSE06's gap passes into these energies. Stiff modes rule the phonons' mean energy, so the Huang–Rhys factor is a lower bound. This isn't the light of a transition within Mo's own d or f shells, which wasn't calculated. The electron is taken from its band's edge, though by this method it first traps itself in this crystal, by perhaps 0.28 eV, which would lower the zero-phonon line by as much. In our tests in GaN, this method's emission peaks were 0.15 to 0.9 eV too low.", "Where Mo has a partly filled d or f shell, its levels are less sure, since r²SCAN misplaces such a shell. That near the conduction-band bottom, and at so high a charge, (−3/−4) may not lie in the gap at all, given the error of the correction for the cell's size.", "O₂ is taken as no richer than at 1000 K and 1 bar, and all else is at 0 K. With the Fermi level less than 2.17 eV above the valence-band top, or less than 0.66 eV below the conduction-band bottom, its energy is below zero, so it would form until it had pushed the Fermi level back.", "The level (−3/−4) lies inside r²SCAN's own conduction band, and would leave the gap if it moved with that edge to HSE06's. By this method, the last electron at a charge of −4 is bound hardly more deeply, if at all, than one that traps itself in the perfect crystal, which gains perhaps 0.28 eV with its self-interaction avoided. So it may belong or pass to the host, and that charge may not be stable. The charges −2 and −3 are stable by 0.09 eV at most, which is within this method's error, so they may not all be stable. Its structure at a charge of −3 and −4 isn't described here, and may differ by bonds that are broken or made. Each charge's spin was chosen at a k-point that splits degenerate levels, and in PBEsol unless another came close there, so a higher one may be the true one. Only the nearest neighbours are listed, so longer bonds may be left out. HSE06 often makes so wide a gap too narrow, by a few tenths of an eV or, in the widest, by over 2 eV, so levels may lie further from one edge or both than is given, and one just inside the true gap may be missed. The edges' error also passes into the formation energies of charged states, and of those with a shallow or localised carrier.", "The functionals r²SCAN, HSE06 and DD-RSH-CAM agree that this defect can turn positive (a donor level) or negative (an acceptor level), but not on its charges: in r²SCAN and HSE06 it is stable at a charge of +2, +1, 0, −1, −2, −3 and −4; in DD-RSH-CAM at +2, +1, 0, −1, −2 and −4. A level counts here however deep it is, and needn't dope the crystal. Further charges may be stable in DD-RSH-CAM. Of the levels that can be compared, (0/−1) differs most: r²SCAN, HSE06 and DD-RSH-CAM put it 72%, 69% and 65% of the way up their gaps, and differ by 7% of the gap. These results aren't independent: each hybrid starts from r²SCAN's structures and spins and tries no other charge, and r²SCAN takes HSE06's band edges.", "Across a series of dopants on Zr's site in this crystal, r²SCAN, HSE06 and DD-RSH-CAM agree on the trend of the levels that all three give as values. Among 12 dopants, 24 pairs of those levels have the same charges and lie at least 5% of the gap apart in some functional, and all three put 24 of these pairs in the same order. That leaves out any level that one of them doesn't settle, on which they may agree less. On whether a dopant can turn positive, negative, both or neither anywhere in the gap, they agree for 9 of the 10 whose stable charges all three give.", "The remaining notes are on the crystal's structure and ground state.", "The crystal lies 17 meV per atom above another structure of this formula, a measured one (COD 2300296) in space group P2_1/c."]}, "run_times": {"this_property": ["Our DFT code, r²SCAN single point (12 atoms, 72 k-points): 4 s on 4 vCPUs (AMD EPYC).", "Our DFT code, HSE06 single point with band energies (12 atoms, 36 k-points, bands at 8 k-points): 55 s on 16 vCPUs (Intel Xeon).", "Our DFT code, r²SCAN single point with band energies (12 atoms, 128 k-points, bands at 4 k-points): 6 s on 4 vCPUs (AMD EPYC).", "Our DFT code, r²SCAN DFPT Γ-point phonons, permittivity and Born charges with their ground state (12 atoms, 72 k-points, further k-points of its own for the field's response): 13 s on 16 vCPUs (AMD EPYC).", "pydefect, finite-size charge corrections, 59 runs: 2 to 4 s each on 4 vCPUs (AMD EPYC), summing to 2.5 min.", "Its runs, timed or not, include those on the perfect crystal, and any on an element, but not those behind its hull of competing phases."]}}